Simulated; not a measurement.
{"formula": "Sb", "space_group": "R-3m", "property": "relaxed structure and ground state", "method": {"name": "r²SCAN", "program": "dft", "spin_orbit_shift_from": {"band gap": "r²SCAN+SOC"}, "in_general": "The crystal is relaxed with density functional theory in a plane-wave PAW code, using r²SCAN, a meta-GGA functional, with spin. DFT starts from a learned potential's guess (PET-MAD or PET-OMat) where that lies near the starting structure, and from the starting structure too where the guess goes far. A few collinear magnetic orders are tried wherever a moment survives, and the relaxation keeps the starting symmetry unless such an order lowers it. All this is at 0 K, for perfectly ordered crystals, without zero-point energy, spin–orbit coupling, a Hubbard U or long-range dispersion forces."}, "structure": {"cell": {"a": 4.34, "c": 11.615}, "sites": [["Sb", "6c", 0, 0, 0.2314]], "relaxed_in": "r²SCAN", "starting_structure": "a measured one from the Crystallography Open Database", "before_relaxation": {"space_group": "R-3m", "cell": {"a": 4.308, "c": 11.274}, "sites": [["Sb", "6c", 0, 0, 0.2335]]}}, "values": {"volume_Å3_per_atom": 31.58, "density_g_per_cm3": 6.4, "formation_energy_eV_per_atom": -0.001, "cohesive_energy_eV_per_atom": 2.55, "band_gap_eV": 0.0, "formation_energy_with_spin_orbit_eV_per_atom": -0.001, "band_gap_with_spin_orbit_eV": 0.0, "magnetic_order": "none"}, "measured": ["Measured at 299 K: a = 4.308 Å and c = 11.274 Å (Schiferl and Barrett, Journal of Applied Crystallography, 1969; COD 9009655). The relaxed volume is 4.6% larger. In the measured cell, the relaxed fractional coordinates put every atom within 0.03 Å of its measured place."], "notes_on_the_results": {"notes": ["Relaxed Sb: space group R-3m, 2 atoms in the primitive cell, 31.58 Å³ per atom, 6.40 g/cm³", "Neighbours: Sb has 6 Sb (3 at 2.92 and 3 at 3.45 Å) [octahedron, uneven bonds, angles 78 to 96°].", "The strongest bonds, judged by their lengths, form layers, and the shortest contact between those is Sb–Sb at 3.45 Å.", "Formation energy: −0.001 eV per atom, from rhombohedral Sb (space group R-3m).", "Magnetism: no moments survive from a start with parallel spins.", "Band gap (r²SCAN): none, as the valence and conduction bands overlap, by at least 0.32 eV. The density of states at the Fermi level, averaged over about 0.1 eV, is 0.07 per eV per atom.", "Band gap in r²SCAN, with spin–orbit coupling: none, as the valence and conduction bands overlap by at least 0.22 eV. Without it there is none, as they overlap by at least 0.32 eV. The two overlaps come from different k-points, so a change in them needn't all be the coupling's. The coupling hardly changes the density of states at the Fermi level.", "In r²SCAN the coupling hardly changes the formation energy."]}, "run_times": {"this_calculation": ["r²SCAN single point (2 atoms, 162 k-points, spin-polarised): 4 s on 4 vCPUs (Intel Xeon).", "r²SCAN relaxation, 3 runs (2 atoms): from 9 s (320 k-points, 8 steps) to 42 s (15×15×15 k-mesh, 5 steps) on 4 vCPUs (Intel Xeon), summing to 82 s.", "r²SCAN single point with band energies, 4 runs (2 atoms, 9×9×9 k-mesh): from 3 s (bands at 15 k-points) to 21 s (bands at 1,155 k-points) on 4 vCPUs (Intel Xeon), summing to 37 s.", "r²SCAN single point with density of states (2 atoms, 13×13×13 k-mesh): 9 s on 4 vCPUs (Intel Xeon).", "r²SCAN+SOC single point with density of states (2 atoms, 13×13×13 k-mesh): 17 s on 16 vCPUs (AMD EPYC).", "r²SCAN+SOC single point with band energies (2 atoms, 13×13×13 k-mesh, bands at 10 k-points): 11 s on 16 vCPUs (AMD EPYC).", "Together these used 16 vCPU-minutes."]}}